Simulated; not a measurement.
{"formula": "Sr2PdZn4Ge3", "space_group": "P-4m2", "property": "band gap", "method": {"name": "HSE06, without phonons or spin–orbit coupling", "program": "dft", "known_error": "In our tests HSE06 closed several narrow gaps, of up to 0.3 eV, and an optical one of 0.75 eV. A zero can also be false where the real crystal has a lower symmetry."}, "structure": {"cell": {"a": 4.335, "c": 10.575}, "sites": [["Sr", "2g", 0, 0.5, 0.2475], ["Pd", "1a", 0, 0, 0], ["Zn", "1c", 0.5, 0.5, 0.5], ["Zn", "1d", 0, 0, 0.5], ["Zn", "2g", 0, 0.5, 0.8731], ["Ge", "1b", 0.5, 0.5, 0], ["Ge", "2g", 0, 0.5, 0.6358]], "relaxed_in": "r²SCAN", "starting_structure": "a calculated one from the Alexandria database"}, "values": {"band_gap_eV": 0.0}, "ground_state": {"method": "r²SCAN", "program": "dft", "energy_above_hull_meV_per_atom": 44, "band_gap_eV": 0.0, "magnetic_order": "none"}, "run_times": {"this_property": ["HSE06 single point with band energies (10 atoms, 72 k-points, bands at 6 k-points): 34 s on 16 vCPUs (AMD EPYC)."]}}